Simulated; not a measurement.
{"formula": "NaAgPb2I6", "space_group": "R3", "property": "Bader charges", "method": {"name": "r²SCAN+rVV10, with Bader's analysis of the density", "program": "our DFT code", "known_error": "In our tests on over 100 crystals, our DFT code's and VASP's mean charges of an element differed by 0.01 e in the median, and by about 0.3 e at most, in perchlorates, where our DFT code's match a calculation with all the electrons."}, "notes": ["A Bader charge is not an oxidation state: in a salt it's usually smaller, and in an alloy it also counts how the atoms share the space.", "Our own script averages the atoms' charges, and gives any maximum of the density on a bond between two like atoms of a non-metal or metalloid to those atoms.", "The values leave out spin–orbit coupling.", "The remaining notes are on the crystal's structure and ground state.", "r²SCAN+rVV10 puts Cu's and Ag's filled d levels too high, so such a compound's gap is typically 1 to 2 eV too narrow, and can close.", "With spin–orbit coupling a gap in r²SCAN+rVV10 is usually too narrow, so it needn't be nearer the real one than the gap without."], "structure": {"cell": {"a": 7.849, "c": 21.701}, "sites": [["Na", "3a", 0, 0, 0], ["Ag", "3a", 0, 0, 0.5017], ["Pb", "3a", 0, 0, 0.1831], ["Pb", "3a", 0, 0, 0.6846], ["I", "9b", -0.0028, 0.3558, 0.7571], ["I", "9b", 0.0175, 0.6961, 0.5875]], "relaxed_in": "r²SCAN+rVV10", "starting_structure": "a calculated one from the Alexandria database"}, "values": {"mean_charges_e": {"Na": 0.86, "Ag": 0.42, "Pb": 1.02, "I": -0.55}, "mean_basin_volumes_Å3": {"Na": 9.9, "Ag": 21.1, "Pb": 27.1, "I": 49.4}}, "ground_state": {"method": "r²SCAN+rVV10", "program": "our DFT code", "energy_above_hull_meV_per_atom": 36, "magnetic_order": "none"}, "run_times": {"this_property": ["Our DFT code, r²SCAN+rVV10 single point with Bader charges (10 atoms, 100 k-points): 1.7 min on 4 vCPUs (Intel Xeon)."]}}